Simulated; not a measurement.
{"formula": "BaCuRuO5", "space_group": "P-1", "property": "band gap", "method": {"name": "HSE06, without phonons or spin–orbit coupling", "program": "dft", "known_error": "In our tests on 44 magnetic insulators of 3d metals, HSE06 missed the measured gap, mostly an edge of absorption, by 0.7 eV on average, and was usually too wide."}, "notes": ["The least direct gap is taken within one spin.", "HSE06's band edges were sought on its k-mesh, at points where the ground state's bands lie at or near their edges, and where its own levels pointed to a narrower gap. So a place that symmetry doesn't fix is usually taken from those bands, and is only rough.", "Coordinates of k are in the reciprocal axes of the conventional cell.", "The remaining notes are on the crystal's structure and ground state.", "r²SCAN binds monovalent Cu in oxides too weakly against divalent Cu and the metal, by about 0.1 eV for each Cu atom in our test against measurement. So it makes Cu₂O unstable against CuO and Cu, though the real one is stable.", "Without a U, r²SCAN can turn an insulating oxide or halide with moments into a metal.", "r²SCAN can give a metal moments that are too large, or that the real one lacks, and can choose the wrong order."], "caution": "Some of these results are doubtful; see the notes after them.", "values": {"band_gap_eV": 0.96, "gap_type": "indirect, but nearly direct", "valence_top_at": "near k = (0.07, 0.02, 0)", "conduction_bottom_at": "Γ", "least_direct_gap_eV": 0.98, "least_direct_gap_at": "Γ"}, "structure": {"cell": {"a": 5.598, "b": 5.964, "c": 7.275, "alpha": 110.93, "beta": 97.42, "gamma": 108.38}, "sites": [["Ba", "2i", 0.3599, 0.6921, 0.1797], ["Cu", "2i", 0.2852, 0.6562, 0.6717], ["Ru", "1a", 0, 0, 0], ["Ru", "1b", 0, 0, 0.5], ["O", "2i", 0.0378, 0.1503, 0.7969], ["O", "2i", 0.0654, 0.7047, 0.8458], ["O", "2i", 0.2593, 0.8673, 0.5443], ["O", "2i", 0.2628, 0.3159, 0.5509], ["O", "2i", 0.3631, 0.1903, 0.119]], "relaxed_in": "r²SCAN", "starting_structure": "a calculated one from the Alexandria database"}, "ground_state": {"method": "r²SCAN", "program": "dft", "energy_above_hull_meV_per_atom": 98, "band_gap_eV": 0.0, "magnetic_order": "ferrimagnetic"}, "notes_on_the_results": {"notes": ["At their nearest, the two edges' k-points lie 0.09 Å⁻¹ apart.", "Both edges belong to the majority spin.", "HSE06 can hold up moments and open a false gap in a compound of a 4d or 5d metal that is really a metal, as many ruthenates and molybdates are.", "The structure was relaxed as a metal's, since r²SCAN leaves it no gap.", "The remaining notes are on the crystal's structure and ground state.", "The crystal's relaxation began in space group C2/c with 16 atoms in the primitive cell, and didn't keep that symmetry.", "The ground state leaves out spin–orbit coupling, which is strong on Ru, and can change or remove the moments, and with them the order and any gap."]}, "run_times": {"this_property": ["HSE06 single point with band energies, 3 runs (16 atoms, 80 k-points, spin-polarised): from 98 s (bands at 7 k-points) to 2.3 min (bands at 16 k-points) on 16 vCPUs (AMD EPYC), summing to 5.8 min.", "PBEsol+U single point, 6 runs (16 atoms, 18 k-points, spin-polarised): 10 to 14 s each on 4 vCPUs (AMD EPYC), summing to 71 s.", "PBEsol+U search for the lowest filling of the orbitals (16 atoms, 18 k-points, spin-polarised, light settings): 26 s on 4 vCPUs (AMD EPYC).", "Together these used 99 vCPU-minutes."]}}